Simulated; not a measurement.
{"formula": "Cu3SbSe4", "space_group": "I-42m", "property": "the elastic constants, and the bulk, shear and Young's moduli", "method": {"name": "small strains, starting from the crystal as relaxed in OFR2", "program": "VASP 6.6.1", "run_in": "OFR2", "as_run": ["VASP strained the relaxed crystal, in OFR2."], "in_general": "The cell is strained slightly along each independent direction, its atoms are relaxed, and the elastic constants are read from the stresses, in the ground state's own method and magnetic order. The moduli are Hill's means for a dense polycrystal at 0 K. They say how a perfect crystal gives at first, and nothing of when it yields or breaks. Our DFT code, VASP or ABINIT gives the forces and stresses, and our own scripts fit the constants to them. Outside our DFT code they also relax the atoms, and they correct VASP's stress for its cutoff."}, "notes": ["VASP strained the relaxed crystal, in OFR2."], "structure": {"cell": {"a": 5.631, "c": 11.188}, "sites": [["Cu", "2a", 0, 0, 0], ["Cu", "4d", 0, 0.5, 0.25], ["Sb", "2b", 0, 0, 0.5], ["Se", "8i", 0.2322, 0.2322, 0.1345]], "relaxed_in": "OFR2", "starting_structure": "a measured one from the Crystallography Open Database"}, "values": {"bulk_modulus_in_GPa": 68, "shear_modulus_in_GPa": 22, "Young's_modulus_in_GPa": 59}, "notes_on_the_results": {"notes": ["Elastic constants in GPa (atoms relaxed under strains of about 2%, x along a and y in the plane of a and b): C₁₁ = 88.7, C₁₂ = 60.3, C₁₃ = 58.2, C₃₃ = 83.6, C₄₄ = 30.2, C₆₆ = 28.0.", "A polycrystal, by Hill's mean: bulk modulus 68.2 GPa, shear modulus 21.9 GPa, Young's modulus 59.3 GPa, Poisson's ratio 0.35."]}, "run_times": {"this_calculation": ["The learned potential PET-OMat, finite-difference Hessian to precondition DFT's relaxation, 4 runs (8 atoms): 7 to 8 s each on 4 vCPUs (AMD EPYC), summing to 30 s.", "VASP, OFR2 relaxation in a fixed cell for the elastic constants, 4 runs (8 atoms, 12×12×12 k-mesh): from 6.6 min to 21 min (both of those: 4 steps) on 32 vCPUs, summing to 55 min.", "Together these used 29 vCPU-hours."]}}